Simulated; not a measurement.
{"formula": "FeRh4AgGa2", "space_group": "P4/mmm", "property": "magnetic ground state among collinear orders", "method": {"name": "r²SCAN", "program": "dft", "known_error": "On metals of V to Ni other than oxides and halides in our tests, it told rightly whether a magnet has a net moment or is an antiferromagnet in 82 of 96, made strong magnets' net moments 14% too large on average, and gave moments to 13 of 22 that have no magnetic order. Its competing phases and elements may have used any of our builds. Put on one zero, their energies agreed within 0.13 meV per atom in nine of ten, but about one magnetic run in fifty ended in another state."}, "notes": ["The moments are spins alone, and a site's is that within a sphere whose radius is about 0.4 of its atom's shortest bond.", "Moments that are too large can reverse the polarisation's sign, as they do in iron.", "r²SCAN puts the magnetic metals Cr, Fe and Co too low in energy beside many of their compounds, so one that has been made can seem unstable, most of all where that element is among its competing phases.", "In our tests r²SCAN made most magnetic metals' net moments too large, a few by over half. A weak moment can be several times too large, and even a large one may not be real."], "caution": "Some of these results are doubtful; see the notes after them.", "values": {"magnetic_order": "ferromagnetic", "kind_of_order_is_decided_in_this_method": true, "net_moment_μB_per_formula_unit": 4.81, "magnetisation_T": 0.5, "site_moments_μB": {"Fe": 3.42, "Rh": 0.4}, "spin_polarisation_at_fermi_level_percent": -31, "list_of_orders": [{"order": "parallel spins", "energy_meV_per_magnetic_atom": 0}, {"order": "spins opposed in none of the Fe–Fe pairs at 4.25 Å and half at 6.19 Å", "energy_meV_per_magnetic_atom": 48}, {"order": "spins opposed in none of the Fe–Fe pairs at 4.25 Å and all at 6.19 Å", "energy_meV_per_magnetic_atom": 66}, {"order": "spins opposed in all of the Fe–Fe pairs at 4.25 Å and none at 6.19 Å", "energy_meV_per_magnetic_atom": 131}]}, "structure": {"cell": {"a": 4.248, "c": 6.194}, "sites": [["Fe", "1a", 0, 0, 0], ["Rh", "4i", 0, 0.5, 0.2355], ["Ag", "1d", 0.5, 0.5, 0.5], ["Ga", "1b", 0, 0, 0.5], ["Ga", "1c", 0.5, 0.5, 0]], "relaxed_in": "r²SCAN", "starting_structure": "a calculated one from the Open Quantum Materials Database"}, "ground_state": {"method": "r²SCAN", "program": "dft", "energy_above_hull_meV_per_atom": 65}, "notes_on_the_results": {"notes": ["By their coarse meshes of k-points, the list's energies can be several meV off.", "The polarisation is averaged over about 0.1 eV, and is negative since it favours the minority spin.", "This is the lowest state found from nine collinear starts. The list's distances and energies, per Fe, are from rougher runs with fewer k-points, on the structure relaxed from parallel spins. With the two compared states relaxed and with the full k-points, the best other state (spins opposed in none of the pairs at 4.25 Å and all at 6.19 Å) lies 48 meV per Fe higher. The list leaves out further states, from +133 up."]}}